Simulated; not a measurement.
{"formula": "Zr9C4O2", "space_group": "P-3c1", "property": "magnetic ground state among collinear orders", "method": {"name": "r²SCAN", "program": "dft", "known_error": "On metals with no moment on V to Ni or in an f shell in our tests, it told rightly whether a magnet has a net moment or is an antiferromagnet in 4 of 7, gave moments to 7 of 18 that have no magnetic order, and made weak magnets' moments several times too large. Its competing phases and elements may have used any of our builds. Put on one zero, their energies agreed within 0.13 meV per atom in nine of ten, but about one magnetic run in fifty ended in another state."}, "notes": ["The moments are spins alone, and a site's is that within a sphere whose radius is about 0.4 of its atom's shortest bond.", "A label such as Zr1 counts that element's sites, in the structure's order."], "caution": "Some of these results are doubtful; see the notes after them.", "values": {"magnetic_order": "ferromagnetic", "kind_of_order_is_decided_in_this_method": false, "net_moment_μB_per_formula_unit": 0.92, "magnetisation_T": 0.048, "site_moments_μB": {"Zr1": 0.06}, "spin_polarisation_at_fermi_level_percent": -24, "list_of_orders": [{"order": "parallel spins", "energy_meV_per_magnetic_atom": -1.7}, {"order": "no moments", "energy_meV_per_magnetic_atom": 0}]}, "structure": {"cell": {"a": 5.72, "c": 15.966}, "sites": [["Zr", "6f", 0.3272, 0, 0.25], ["Zr", "12g", 0.0089, 0.3422, 0.5825], ["C", "4d", "1/3", "2/3", 0.1737], ["C", "4d", "1/3", "2/3", 0.4949], ["O", "4c", 0, 0, 0.1646]], "relaxed_in": "r²SCAN", "starting_structure": "a calculated one from the Alexandria database"}, "ground_state": {"method": "r²SCAN", "program": "dft", "energy_above_hull_meV_per_atom": 106}, "notes_on_the_results": {"notes": ["By their coarse meshes of k-points, the list's energies can be several meV off.", "The polarisation is averaged over about 0.1 eV, and is negative since it favours the minority spin.", "The magnetic order is undecided, since the lowest states are too close to rank with confidence. One of them has no moments, and the values are for another. DFT often gives a metal weak moments that the real one lacks, so this one's may not be real.", "No state is clearly lower than this one, of those found from ten collinear starts. The list's distances and energies, per magnetic atom, are from rougher runs with fewer k-points, on the structure relaxed from parallel spins. With the full k-points, and relaxed only where that promised a gain, the best other state lies 1.9 meV per magnetic atom higher. Most of the moment lies outside the spheres of the atoms that count as magnetic, so these energies aren't couplings between those atoms' spins. One rougher run, whose opposed spins are slight within the atomic spheres, ended 1.0 meV per magnetic atom above parallel spins, and isn't counted among the other states. The atoms that count as magnetic here are 1/3 of the Zr."]}}